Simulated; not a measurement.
{"formula": "Ti2Co2IrPtZn2", "space_group": "P-4m2", "property": "relaxed structure and formation energy", "method": {"name": "r²SCAN", "program": "dft", "known_error": "On magnetic metals in our tests, it missed measured formation enthalpies by 0.08 eV per atom and volumes by 2% on average. Its competing phases and elements may have used any of our builds. Put on one zero, their energies agreed within 0.13 meV per atom in nine of ten, but about one magnetic run in fifty ended in another state."}, "notes": ["A learned potential took the relaxation's first steps, and DFT finished it. No distortion of lower symmetry was looked for, except any that an order of spins or orbitals brings, so the crystal may be unstable against one.", "The values with spin–orbit coupling rest on a further run, with no atom moved and the spins started along c. All the others leave it out.", "The hull is built from a list of measured and predicted phases of these elements, in the same method. Most of those were relaxed by a learned potential and then loosely by DFT, which in a few left the potential's cell as it was.", "In our tests the cohesive energies of 22 transition metals missed by 0.4 eV per atom on average, and a compound carries its elements' errors in proportion.", "The states at the Fermi level are averaged over about 0.1 eV.", "A label such as Co1 counts that element's sites, in the structure's order.", "Our list of phases has no other structure of this formula, so none was compared.", "r²SCAN puts the magnetic metals Cr, Fe and Co too low in energy beside many of their compounds, so one that has been made can seem unstable, most of all where that element is among its competing phases. In our tests, the formation energies of CoSb, Co₂P, Zr₂Co, HfCo₂, FeGe, FeSi and Cr₃Si lay about 0.1 to 0.2 eV per atom above measured ones, but those of Pt's alloys with Cr or Fe (CrPt₃, FePt, FePt₃ and Fe₃Pt) lay about as far below.", "r²SCAN can give a metal moments that are too large, or that the real one lacks, and can choose the wrong order."], "values": {"formation_energy_eV_per_atom": -0.603, "energy_above_hull_meV_per_atom": 0, "cohesive_energy_eV_per_atom": 4.92, "band_gap_eV": 0.0, "states_at_fermi_level_per_eV_per_atom": 0.31, "unenhanced_sommerfeld_coefficient_mJ_per_K2_per_mol_of_atoms": 0.73, "density_g_per_cm3": 11.24, "volume_Å3_per_atom": 13.51, "magnetic_order": "antiferromagnetic", "kind_of_order_is_decided_in_this_method": true, "net_moment_μB_per_formula_unit": 0.0, "formation_energy_with_spin_orbit_eV_per_atom": -0.596, "band_gap_with_spin_orbit_eV": 0.0, "states_at_fermi_level_with_spin_orbit_per_eV_per_atom": 0.32, "dimensions_of_bonding": 3, "is_polar": false, "nearest_neighbours_Å": {"Ti–Co": 2.58, "Ti–Ir": 2.58, "Co–Zn": 2.6, "Pt–Zn": 2.6}, "neighbours": {"Ti": "4 Co (2 at 2.58 and 2 at 2.62 Å), 2 Ir at 2.58 Å, 2 Pt at 2.62 Å and 6 Zn (1 at 2.97, 4 at 3.00 and 1 at 3.05 Å)", "Co1": "4 Ti at 2.58 Å, 4 Zn at 2.60 Å, 4 Ir at 3.00 Å and 2 Pt at 3.01 Å", "Co2": "4 Zn at 2.60 Å, 4 Ti at 2.62 Å, 4 Pt at 3.00 Å and 2 Ir at 3.01 Å", "Ir": "4 Ti at 2.58 Å, 4 Zn at 2.60 Å and 6 Co (4 at 3.00 and 2 at 3.01 Å)", "Pt": "4 Zn at 2.60 Å, 4 Ti at 2.62 Å and 6 Co (4 at 3.00 and 2 at 3.01 Å)", "Zn": "4 Co at 2.60 Å, 2 Ir at 2.60 Å, 2 Pt at 2.60 Å and 6 Ti (1 at 2.97, 4 at 3.00 and 1 at 3.05 Å)"}, "lowest_mixture_of_other_formulas": [{"formula": "TiCoIrZn", "space_group": "F-43m", "share_of_atoms": 0.5, "formation_energy_eV_per_atom": -0.549, "structure_is_from": "Alexandria"}, {"formula": "TiPtZn", "space_group": "Cmcm", "share_of_atoms": 0.375, "formation_energy_eV_per_atom": -0.786, "structure_is_by_analogy": true}, {"formula": "Co", "share_of_atoms": 0.125}], "energy_above_that_mixture_meV_per_atom": -34}, "structure": {"cell": {"a": 4.24, "c": 6.014}, "sites": [["Ti", "2g", 0, 0.5, 0.2441], ["Co", "1a", 0, 0, 0], ["Co", "1c", 0.5, 0.5, 0.5], ["Ir", "1b", 0.5, 0.5, 0], ["Pt", "1d", 0, 0, 0.5], ["Zn", "2g", 0, 0.5, 0.7505]], "relaxed_in": "r²SCAN", "before_relaxation": {"source": "a calculated one from the Open Quantum Materials Database", "space_group": "P-4m2", "cell": {"a": 4.245, "c": 6.057}, "sites": [["Ti", "2g", 0, 0.5, 0.2441], ["Co", "1a", 0, 0, 0], ["Co", "1c", 0.5, 0.5, 0.5], ["Ir", "1b", 0.5, 0.5, 0], ["Pt", "1d", 0, 0, 0.5], ["Zn", "2g", 0, 0.5, 0.7508]]}}, "notes_on_the_results": {"notes": ["The formation energy is relative to ω-Ti (lower in r²SCAN than its usual form), ferromagnetic fcc Co (lower in r²SCAN than its usual form), fcc Ir, fcc Pt and hcp Zn."]}, "run_times": {"relaxation_and_ground_state": ["The learned potential PET-OMat, first guess at the structure, which DFT may not use (8 atoms): 18 s on 4 vCPUs (Intel Xeon).", "r²SCAN single point, 2 runs (8 atoms, spin-polarised): 24 s (96 k-points) and 32 s (392 k-points, light settings) on 4 vCPUs (AMD EPYC).", "r²SCAN relaxation, 6 runs (spin-polarised): from 15 s (8 atoms, 384 k-points, 5 steps) to 1.8 min (16 atoms, 400 k-points, 5 steps) on 16 vCPUs (AMD EPYC), summing to 4.9 min.", "r²SCAN single point, 8 runs (8 atoms): from 11 s (392 k-points, light settings) to 46 s (784 k-points, spin-polarised) on 4 vCPUs (AMD EPYC), summing to 2.6 min.", "r²SCAN single point, 11 runs (spin-polarised): from 14 s (16 atoms, 200 k-points, light settings) to 66 s (16 atoms, 400 k-points) on 16 vCPUs (AMD EPYC), summing to 5.4 min.", "r²SCAN single point with band energies (16 atoms, 392 k-points, bands at 205 k-points, spin-polarised): 86 s on 16 vCPUs (AMD EPYC).", "r²SCAN single point with density of states (16 atoms, 5×5×5 k-mesh, 10×10×10 k-mesh for the density of states, spin-polarised): 42 s on 16 vCPUs (AMD EPYC).", "r²SCAN+SOC single point with density of states (16 atoms, 5×5×5 k-mesh, 10×10×10 k-mesh for the density of states): 1.9 min on 16 vCPUs (AMD EPYC).", "Together these used 4.1 vCPU-hours."]}}